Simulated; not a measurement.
{"formula": "Ca2CoGa3", "space_group": "P6_3/mmc", "property": "altermagnetism and spin splitting", "method": {"name": "r²SCAN", "program": "dft", "known_error": "Its classing of a given order agreed with a second analysis for all 137 antiferromagnets in our tests, so it is as sure as the calculated order and structure."}, "notes": ["The remaining notes are on the crystal's structure and ground state.", "r²SCAN puts the magnetic metals Cr, Fe and Co too low in energy beside many of their compounds, so one that has been made can seem unstable, most of all where that element is among its competing phases.", "r²SCAN can give a metal moments that are too large, or that the real one lacks, and can choose the wrong order."], "caution": "The crystal's structure or ground state is in some doubt; see the notes after the results.", "structure": {"cell": {"a": 5.538, "c": 8.459}, "sites": [["Ca", "4f", "1/3", "2/3", 0.054], ["Co", "2a", 0, 0, 0], ["Ga", "6h", 0.8419, 0.6838, 0.25]], "relaxed_in": "r²SCAN", "starting_structure": "a calculated one from the Alexandria database"}, "values": {"is_altermagnet": false, "largest_spin_moment_within_a_sphere_μB": 1.33, "best_other_order_less_best_altermagnet_meV_per_magnetic_atom": -50}, "ground_state": {"method": "r²SCAN", "program": "dft", "energy_above_hull_meV_per_atom": 86, "magnetic_order": "antiferromagnetic"}, "notes_on_the_results": {"notes": ["In the calculated order, spins are parallel out to 4.23 Å, and opposed in 2/3 of the Co–Co pairs at 5.54 Å and in 2/3 at 6.97 Å. The real crystal's pattern can be another.", "It isn't an altermagnet, since a translation takes one spin's atoms to the other's, which makes the two spins' bands the same at every k-point. Of the orders that were searched, the best altermagnet lies 50 meV per Co higher. That compares the best order of each sort on the structure and k-points of the search's rougher runs, and so leaves out what each gains by relaxing.", "The remaining notes are on the crystal's structure and ground state.", "A non-collinear magnetic order, of which none was calculated, is likely to be lower."]}}